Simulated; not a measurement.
{"formula": "Fe2NiGe2", "space_group": "Pmma", "property": "magnetic ground state among collinear orders", "method": {"name": "r²SCAN", "program": "dft", "known_error": "On metals of V to Ni other than oxides and halides in our tests, it told rightly whether a magnet has a net moment or is an antiferromagnet in 82 of 96, made strong magnets' net moments 14% too large on average, and gave moments to 13 of 22 that have no magnetic order. Its competing phases and elements may have used any of our builds. Put on one zero, their energies agreed within 0.13 meV per atom in nine of ten, but about one magnetic run in fifty ended in another state."}, "notes": ["The moments are spins alone, and a site's is that within a sphere whose radius is about 0.4 of its atom's shortest bond.", "A label such as Fe1 counts that element's sites, in the structure's order.", "r²SCAN puts the magnetic metals Cr, Fe and Co too low in energy beside many of their compounds, so one that has been made can seem unstable, most of all where that element is among its competing phases.", "Plain r²SCAN's moments in the antiferromagnetic metals that we tested were about right where the measured ones are large, but 1 to 2 μB too high where those are about 2 μB or less. Plain r²SCAN also gives moments, small or large, to many metals that have no magnetic order."], "caution": "Some of these results are doubtful; see the notes after them.", "structure": {"cell": {"a": 4.951, "b": 3.947, "c": 6.74}, "sites": [["Fe", "2a", 0, 0, 0], ["Fe", "2e", 0.25, 0, 0.3239], ["Ni", "2d", 0, 0.5, 0.5], ["Ge", "2e", 0.25, 0, 0.6773], ["Ge", "2f", 0.25, 0.5, 0.1296]], "relaxed_in": "r²SCAN", "starting_structure": "a calculated one from the Open Quantum Materials Database"}, "values": {"magnetic_order": "antiferromagnetic", "kind_of_order_is_decided_in_this_method": true, "net_moment_μB_per_formula_unit": 0.0, "site_moments_μB": {"Fe1": [2.4, -2.4], "Fe2": [2.3, -2.3], "Ge1": [0.07, -0.07]}, "list_of_orders": [{"order": "the ground state's order (spins opposed in none of the Fe1–Fe1 pairs at 2.47 Å, none of the Fe1–Fe2 pairs at 2.50 Å, none of the Fe2–Fe2 pairs at 3.41 Å and all of the Fe1–Fe1 pairs at 3.98 Å)", "energy_meV_per_magnetic_atom": -22}, {"order": "parallel spins", "energy_meV_per_magnetic_atom": 0}, {"order": "spins opposed in none of the Fe1–Fe1 pairs at 2.47 Å, none of the Fe1–Fe2 pairs at 2.50 Å, all of the Fe2–Fe2 pairs at 3.41 Å and none of the Fe1–Fe1 pairs at 3.98 Å", "energy_meV_per_magnetic_atom": 4.2}, {"order": "spins opposed in all of the Fe1–Fe1 pairs at 2.47 Å, half of the Fe1–Fe2 pairs at 2.50 Å, none of the Fe2–Fe2 pairs at 3.41 Å and all of the Fe1–Fe1 pairs at 3.98 Å", "energy_meV_per_magnetic_atom": 137}]}, "ground_state": {"method": "r²SCAN", "program": "dft", "energy_above_hull_meV_per_atom": 110}, "notes_on_the_results": {"notes": ["By their coarse meshes of k-points, the list's energies can be several meV off.", "Spins are parallel out to 3.43 Å, and opposed in all of the Fe1–Fe1 pairs at 3.95 Å and in all of the Fe2–Fe2 pairs at 3.95 Å. The spins form alternating (010) layers, 3.9 Å apart.", "This is the lowest state found from 20 collinear starts. The list's distances and energies, per Fe, are from rougher runs with fewer k-points, on the structure relaxed from parallel spins. With the two compared states relaxed and with the full k-points, this state lies 24 meV per Fe below parallel spins. The list leaves out further states, from +18.9 up."]}}